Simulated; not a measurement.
{"material": "amorphous Ti₀.₈Y₀.₂O₁.₆₃N₀.₁₈ on 4H-SiC", "family": "amorphous insulators on GaN and silicon carbide", "design": {"channel": "4H-SiC", "host": "Ti", "guest": "Y", "share": 0.2, "nitrogen": 0.1}, "what": "one periodic stack of amorphous Ti₀.₈Y₀.₂O₁.₆₃N₀.₁₈ and 4H-SiC(0001), with two interfaces", "formula": "Ti28Y7C120H24N7O68Si120", "method": "Quenched from the melt with the learned potential PET-MAD, and partly relaxed in r²SCAN with the channel's inner planes held. The barriers use this stack's line-up, HSE06 edges for the channel, and dielectric-dependent PBE0 edges for the vibrating glass. The channel is two mirrored halves, whose backs are capped with hydrogen and face each other across a gap.", "check_against_measurements": {"summary": "Barriers for holes were compared with 18 photoemission values from three groups, mostly of simple oxides on GaN. A change of insulator within one group's values was 0.63 eV off, against 1.03 eV for predicting no change, but among the metal oxides alone it was hardly better than predicting no change. Barriers for electrons failed the same check (1.6 eV off, no better than no change), and oxynitrides, the interface's own dipole and the other properties are unchecked.", "properties": {"barrier for holes": {"bar": "missed, with an error in a change of 0.63 eV, where 0.5 was allowed and predicting no change gives 1.03", "least_change_taken_as_resolved": "0.65 eV"}}, "failed": {"barrier for electrons": "an error in a change of 1.63 eV, against a bar of 0.50 and 1.60 for predicting no change"}}, "known_limit": "Against 12 measured cases on GaN and SiC, ten of this method's conduction edges were within about 0.8 eV, as often high as low. MgO's was about 3 eV too low, and that of an oxide of Al and Ti 1.5 eV too high. So a change in the barrier for electrons between insulators was no better than predicting none.", "caveats": ["By our own rule, a cell is partly crystallised if its cations' strongest Bragg peak is over half a perfect crystal's. Glassy ones have 0.15 to 0.4 of it, and some lie between.", "The hybrid's gaps of these glasses can miss those of real films by about 2 eV either way. Silica's is 9.9 eV against a measured 8.9 (Afanas'ev and Stesmans, 2000), and MgO's barriers on GaN are 2.3 eV for holes and 0.1 for electrons, against a measured 1.2 and 2.8 (Supardan and colleagues, 2019)."], "quench_ps": 14.1, "partly_crystallised": false, "strongest_bragg_peak_of_the_cations": 0.271, "barriers_ev": {"electrons": -0.512, "holes": 1.325}, "r2scan_gap_at_one_k_point_ev": 1.559, "largest_force_left_ev_angstrom": 0.053, "structure_from_learned_potential": {"lattice_angstrom": [[9.228, 5.328, 0.0], [-9.228, 5.328, 0.0], [0.0, 0.0, 43.851]], "sites_fractional": [["Si", 0.9963, 0.5015, 0.6241], ["Si", 0.1636, 0.8353, 0.625], ["Si", 0.9958, 0.0004, 0.6239], ["Si", 0.1668, 0.3386, 0.6244], ["Si", 0.3333, 0.6675, 0.624], ["Si", 0.3319, 0.166, 0.6261], ["Si", 0.4941, 0.4987, 0.6262], ["Si", 0.6637, 0.8328, 0.6236], ["Si", 0.4988, 0.9991, 0.6244], ["Si", 0.6612, 0.3333, 0.6273], ["Si", 0.8322, 0.6666, 0.6254], ["Si", 0.8314, 0.1689, 0.6231], ["C", 0.1657, 0.6686, 0.6109], ["C", 0.3318, 0.9997, 0.6109], ["C", 0.1649, 0.168, 0.6114], ["C", 0.3325, 0.502, 0.6097], ["C", 0.4986, 0.8336, 0.6098], ["C", 0.4969, 0.3334, 0.6115], ["C", 0.6644, 0.6655, 0.6116], ["C", 0.8303, 0.0005, 0.6097], ["C", 0.6641, 0.1687, 0.6111], ["C", 0.8283, 0.4986, 0.6108], ["C", 0.9972, 0.8342, 0.6104], ["C", 0.9984, 0.3352, 0.6105], ["Si", 0.1666, 0.6671, 0.5676], ["Si", 0.333, 0.9999, 0.5678], ["Si", 0.1668, 0.1671, 0.5679], ["Si", 0.3335, 0.5003, 0.5673], ["Si", 0.4996, 0.8332, 0.5671], ["Si", 0.4996, 0.3335, 0.5682], ["Si", 0.6661, 0.666, 0.5679], ["Si", 0.8328, 0.9999, 0.567], ["Si", 0.666, 0.1675, 0.5677], ["Si", 0.8318, 0.4994, 0.5678], ["Si", 0.9995, 0.8333, 0.5675], ["Si", 0.9999, 0.3339, 0.5674], ["C", 0.1667, 0.5, 0.5533], ["C", 0.3333, 0.8333, 0.5533], ["C", 0.1667, 1.0, 0.5533], ["C", 0.3333, 0.3333, 0.5533], ["C", 0.5, 0.6667, 0.5533], ["C", 0.5, 0.1667, 0.5533], ["C", 0.6667, 0.5, 0.5533], ["C", 0.8333, 0.8333, 0.5533], ["C", 0.6667, 1.0, 0.5533], ["C", 0.8333, 0.3333, 0.5533], ["C", 0.0, 0.6667, 0.5533], ["C", 0.0, 0.1667, 0.5533], ["Si", 0.1667, 0.5, 0.5101], ["Si", 0.3333, 0.8333, 0.5101], ["Si", 0.1667, 1.0, 0.5101], ["Si", 0.3333, 0.3333, 0.5101], ["Si", 0.5, 0.6667, 0.5101], ["Si", 0.5, 0.1667, 0.5101], ["Si", 0.6667, 0.5, 0.5101], ["Si", 0.8333, 0.8333, 0.5101], ["Si", 0.6667, 1.0, 0.5101], ["Si", 0.8333, 0.3333, 0.5101], ["Si", 0.0, 0.6667, 0.5101], ["Si", 0.0, 0.1667, 0.5101], ["C", 0.1667, 0.6667, 0.4957], ["C", 0.3333, 0.0, 0.4957], ["C", 0.1667, 0.1667, 0.4957], ["C", 0.3333, 0.5, 0.4957], ["C", 0.5, 0.8333, 0.4957], ["C", 0.5, 0.3333, 0.4957], ["C", 0.6667, 0.6667, 0.4957], ["C", 0.8333, 0.0, 0.4957], ["C", 0.6667, 0.1667, 0.4957], ["C", 0.8333, 0.5, 0.4957], ["C", 0.0, 0.8333, 0.4957], ["C", 0.0, 0.3333, 0.4957], ["Si", 0.1667, 0.6667, 0.4527], ["Si", 0.3333, 0.0, 0.4527], ["Si", 0.1667, 0.1667, 0.4527], ["Si", 0.3333, 0.5, 0.4527], ["Si", 0.5, 0.8333, 0.4527], ["Si", 0.5, 0.3333, 0.4527], ["Si", 0.6667, 0.6667, 0.4527], ["Si", 0.8333, 0.0, 0.4527], ["Si", 0.6667, 0.1667, 0.4527], ["Si", 0.8333, 0.5, 0.4527], ["Si", 0.0, 0.8333, 0.4527], ["Si", 0.0, 0.3333, 0.4527], ["C", 1.0, 0.5, 0.4385], ["C", 0.1667, 0.8333, 0.4385], ["C", 0.0, 0.0, 0.4385], ["C", 0.1667, 0.3333, 0.4385], ["C", 0.3333, 0.6667, 0.4385], ["C", 0.3333, 0.1667, 0.4385], ["C", 0.5, 0.5, 0.4385], ["C", 0.6667, 0.8333, 0.4385], ["C", 0.5, 1.0, 0.4385], ["C", 0.6667, 0.3333, 0.4385], ["C", 0.8333, 0.6667, 0.4385], ["C", 0.8333, 0.1667, 0.4385], ["Si", 1.0, 0.5, 0.3953], ["Si", 0.1667, 0.8333, 0.3953], ["Si", 0.0, 0.0, 0.3953], ["Si", 0.1667, 0.3333, 0.3953], ["Si", 0.3333, 0.6667, 0.3953], ["Si", 0.3333, 0.1667, 0.3953], ["Si", 0.5, 0.5, 0.3953], ["Si", 0.6667, 0.8333, 0.3953], ["Si", 0.5, 1.0, 0.3953], ["Si", 0.6667, 0.3333, 0.3953], ["Si", 0.8333, 0.6667, 0.3953], ["Si", 0.8333, 0.1667, 0.3953], ["C", 0.1667, 0.6667, 0.3809], ["C", 0.3333, 0.0, 0.3809], ["C", 0.1667, 0.1667, 0.3809], ["C", 0.3333, 0.5, 0.3809], ["C", 0.5, 0.8333, 0.3809], ["C", 0.5, 0.3333, 0.3809], ["C", 0.6667, 0.6667, 0.3809], ["C", 0.8333, 0.0, 0.3809], ["C", 0.6667, 0.1667, 0.3809], ["C", 0.8333, 0.5, 0.3809], ["C", 0.0, 0.8333, 0.3809], ["C", 0.0, 0.3333, 0.3809], ["H", 0.1667, 0.6667, 0.3565], ["H", 0.3333, 0.0, 0.3565], ["H", 0.1667, 0.1667, 0.3565], ["H", 0.3333, 0.5, 0.3565], ["H", 0.5, 0.8333, 0.3565], ["H", 0.5, 0.3333, 0.3565], ["H", 0.6667, 0.6667, 0.3565], ["H", 0.8333, 0.0, 0.3565], ["H", 0.6667, 0.1667, 0.3565], ["H", 0.8333, 0.5, 0.3565], ["H", 0.0, 0.8333, 0.3565], ["H", 0.0, 0.3333, 0.3565], ["Si", 0.0012, 0.5028, 0.9985], ["Si", 0.1658, 0.8364, 0.0021], ["Si", 0.0006, 0.0063, 0.0007], ["Si", 0.1685, 0.3369, 0.0005], ["Si", 0.333, 0.6675, 0.9994], ["Si", 0.3376, 0.171, 0.0007], ["Si", 0.5004, 0.5057, 0.9986], ["Si", 0.664, 0.8338, 0.9986], ["Si", 0.5014, 0.0043, 0.9991], ["Si", 0.6699, 0.3355, 0.999], ["Si", 0.8311, 0.668, 0.0007], ["Si", 0.8379, 0.1704, 0.998], ["C", 0.1671, 0.6682, 0.0142], ["C", 0.336, 0.0038, 0.0147], ["C", 0.1693, 0.1698, 0.0142], ["C", 0.3338, 0.5021, 0.0142], ["C", 0.4992, 0.8362, 0.0136], ["C", 0.5039, 0.339, 0.0135], ["C", 0.6655, 0.6692, 0.0142], ["C", 0.8321, 0.0017, 0.0135], ["C", 0.6696, 0.1689, 0.0135], ["C", 0.8338, 0.502, 0.0138], ["C", 0.9977, 0.8374, 0.015], ["C", 0.0017, 0.3359, 0.014], ["Si", 0.1667, 0.6663, 0.0572], ["Si", 0.3344, 0.0008, 0.0576], ["Si", 0.167, 0.167, 0.0575], ["Si", 0.3334, 0.5005, 0.0572], ["Si", 0.4998, 0.834, 0.0569], ["Si", 0.5012, 0.3348, 0.057], ["Si", 0.6662, 0.6671, 0.0572], ["Si", 0.8327, 0.0002, 0.0569], ["Si", 0.6675, 0.167, 0.0568], ["Si", 0.8333, 0.5, 0.057], ["Si", 0.9991, 0.8341, 0.0577], ["Si", 0.0001, 0.3339, 0.057], ["C", 0.1667, 0.5, 0.0717], ["C", 0.3333, 0.8333, 0.0717], ["C", 0.1667, 1.0, 0.0717], ["C", 0.3333, 0.3333, 0.0717], ["C", 0.5, 0.6667, 0.0717], ["C", 0.5, 0.1667, 0.0717], ["C", 0.6667, 0.5, 0.0717], ["C", 0.8333, 0.8333, 0.0717], ["C", 0.6667, 1.0, 0.0717], ["C", 0.8333, 0.3333, 0.0717], ["C", 0.0, 0.6667, 0.0717], ["C", 0.0, 0.1667, 0.0717], ["Si", 0.1667, 0.5, 0.1148], ["Si", 0.3333, 0.8333, 0.1148], ["Si", 0.1667, 1.0, 0.1148], ["Si", 0.3333, 0.3333, 0.1148], ["Si", 0.5, 0.6667, 0.1148], ["Si", 0.5, 0.1667, 0.1148], ["Si", 0.6667, 0.5, 0.1148], ["Si", 0.8333, 0.8333, 0.1148], ["Si", 0.6667, 1.0, 0.1148], ["Si", 0.8333, 0.3333, 0.1148], ["Si", 0.0, 0.6667, 0.1148], ["Si", 0.0, 0.1667, 0.1148], ["C", 0.1667, 0.6667, 0.1292], ["C", 0.3333, 0.0, 0.1292], ["C", 0.1667, 0.1667, 0.1292], ["C", 0.3333, 0.5, 0.1292], ["C", 0.5, 0.8333, 0.1292], ["C", 0.5, 0.3333, 0.1292], ["C", 0.6667, 0.6667, 0.1292], ["C", 0.8333, 0.0, 0.1292], ["C", 0.6667, 0.1667, 0.1292], ["C", 0.8333, 0.5, 0.1292], ["C", 0.0, 0.8333, 0.1292], ["C", 0.0, 0.3333, 0.1292], ["Si", 0.1667, 0.6667, 0.1723], ["Si", 0.3333, 0.0, 0.1723], ["Si", 0.1667, 0.1667, 0.1723], ["Si", 0.3333, 0.5, 0.1723], ["Si", 0.5, 0.8333, 0.1723], ["Si", 0.5, 0.3333, 0.1723], ["Si", 0.6667, 0.6667, 0.1723], ["Si", 0.8333, 0.0, 0.1723], ["Si", 0.6667, 0.1667, 0.1723], ["Si", 0.8333, 0.5, 0.1723], ["Si", 0.0, 0.8333, 0.1723], ["Si", 0.0, 0.3333, 0.1723], ["C", 1.0, 0.5, 0.1865], ["C", 0.1667, 0.8333, 0.1865], ["C", 0.0, 0.0, 0.1865], ["C", 0.1667, 0.3333, 0.1865], ["C", 0.3333, 0.6667, 0.1865], ["C", 0.3333, 0.1667, 0.1865], ["C", 0.5, 0.5, 0.1865], ["C", 0.6667, 0.8333, 0.1865], ["C", 0.5, 1.0, 0.1865], ["C", 0.6667, 0.3333, 0.1865], ["C", 0.8333, 0.6667, 0.1865], ["C", 0.8333, 0.1667, 0.1865], ["Si", 1.0, 0.5, 0.2297], ["Si", 0.1667, 0.8333, 0.2297], ["Si", 0.0, 0.0, 0.2297], ["Si", 0.1667, 0.3333, 0.2297], ["Si", 0.3333, 0.6667, 0.2297], ["Si", 0.3333, 0.1667, 0.2297], ["Si", 0.5, 0.5, 0.2297], ["Si", 0.6667, 0.8333, 0.2297], ["Si", 0.5, 1.0, 0.2297], ["Si", 0.6667, 0.3333, 0.2297], ["Si", 0.8333, 0.6667, 0.2297], ["Si", 0.8333, 0.1667, 0.2297], ["C", 0.1667, 0.6667, 0.2441], ["C", 0.3333, 0.0, 0.2441], ["C", 0.1667, 0.1667, 0.2441], ["C", 0.3333, 0.5, 0.2441], ["C", 0.5, 0.8333, 0.2441], ["C", 0.5, 0.3333, 0.2441], ["C", 0.6667, 0.6667, 0.2441], ["C", 0.8333, 0.0, 0.2441], ["C", 0.6667, 0.1667, 0.2441], ["C", 0.8333, 0.5, 0.2441], ["C", 0.0, 0.8333, 0.2441], ["C", 0.0, 0.3333, 0.2441], ["H", 0.1667, 0.6667, 0.2685], ["H", 0.3333, 0.0, 0.2685], ["H", 0.1667, 0.1667, 0.2685], ["H", 0.3333, 0.5, 0.2685], ["H", 0.5, 0.8333, 0.2685], ["H", 0.5, 0.3333, 0.2685], ["H", 0.6667, 0.6667, 0.2685], ["H", 0.8333, 0.0, 0.2685], ["H", 0.6667, 0.1667, 0.2685], ["H", 0.8333, 0.5, 0.2685], ["H", 0.0, 0.8333, 0.2685], ["H", 0.0, 0.3333, 0.2685], ["O", 0.8599, 0.1537, 0.7657], ["Ti", 0.4967, 0.9799, 0.7831], ["N", 0.3378, 0.4959, 0.9034], ["O", 0.6701, 0.3197, 0.961], ["O", 0.5779, 0.8528, 0.7646], ["O", 0.6667, 0.8452, 0.6615], ["Ti", 0.8161, 0.1768, 0.8099], ["O", 0.1523, 0.6461, 0.7089], ["O", 0.0048, 0.0141, 0.9618], ["O", 0.3089, 0.6373, 0.8399], ["Ti", 0.3502, 0.3372, 0.8877], ["O", 0.1444, 0.8321, 0.6624], ["N", 0.4793, 0.4975, 0.6654], ["Ti", 0.8658, 0.4529, 0.7491], ["O", 0.8272, 0.4793, 0.8922], ["O", 0.3874, 0.0325, 0.8109], ["O", 0.1533, 0.8611, 0.8587], ["O", 0.4978, 0.4795, 0.7318], ["O", 0.8708, 0.9314, 0.7763], ["Ti", 0.0369, 0.2519, 0.7393], ["Y", 0.1622, 0.0635, 0.6967], ["O", 0.3835, 0.9012, 0.7131], ["Y", 0.6637, 0.9878, 0.9276], ["Ti", 0.7616, 0.9648, 0.7503], ["Ti", 0.5294, 0.663, 0.7486], ["O", 0.9919, 0.5138, 0.6612], ["O", 0.9809, 0.292, 0.9095], ["Ti", 0.9385, 0.1935, 0.8667], ["O", 0.4085, 0.4206, 0.8473], ["N", 0.1547, 0.8421, 0.964], ["O", 0.3265, 0.1509, 0.6629], ["O", 0.1276, 0.627, 0.8913], ["O", 0.8405, 0.6627, 0.6629], ["Y", 0.2611, 0.7766, 0.9293], ["O", 0.4407, 0.3003, 0.7854], ["O", 0.3766, 0.163, 0.8659], ["O", 0.1445, 0.2097, 0.7685], ["O", 0.8543, 0.7394, 0.8635], ["Ti", 0.8165, 0.011, 0.6813], ["O", 0.8132, 0.0008, 0.8879], ["O", 0.5179, 0.3336, 0.9068], ["O", 0.8161, 0.2511, 0.8517], ["O", 0.3613, 0.1818, 0.9633], ["O", 0.9848, 0.3883, 0.7345], ["Ti", 0.3558, 0.3085, 0.7509], ["Ti", 0.4434, 0.5869, 0.8268], ["O", 0.2136, 0.1533, 0.8236], ["Ti", 0.4793, 0.6416, 0.9319], ["O", 0.6455, 0.7025, 0.9065], ["Ti", 0.2019, 0.7739, 0.7392], ["Ti", 0.2175, 0.5314, 0.8757], ["O", 0.6556, 0.1892, 0.909], ["O", 0.4411, 0.5707, 0.7849], ["O", 0.65, 0.8296, 0.9615], ["O", 0.6495, 0.329, 0.6648], ["Ti", 0.6661, 0.3261, 0.881], ["O", 0.5617, 0.1028, 0.7545], ["Ti", 0.7328, 0.804, 0.8735], ["Ti", 0.2198, 0.0227, 0.8868], ["N", 0.9883, 0.489, 0.9598], ["Ti", 0.9872, 0.6872, 0.8748], ["O", 0.5027, 0.9888, 0.6617], ["Ti", 0.0521, 0.0652, 0.8011], ["Ti", 0.0494, 0.1987, 0.9351], ["O", 0.7705, 0.5548, 0.7817], ["Ti", 0.3304, 0.4912, 0.6865], ["Y", 0.6671, 0.5093, 0.6962], ["O", 0.9678, 0.6007, 0.8346], ["O", 0.3447, 0.0144, 0.9143], ["O", 0.8366, 0.6801, 0.9633], ["N", 0.9356, 0.1118, 0.8277], ["O", 0.6419, 0.0286, 0.812], ["O", 0.4231, 0.6666, 0.7153], ["O", 0.4635, 0.7978, 0.9124], ["O", 0.5027, 0.0179, 0.961], ["O", 0.9795, 0.9997, 0.6618], ["Ti", 0.403, 0.2046, 0.8227], ["O", 0.0698, 0.8996, 0.7957], ["O", 0.6094, 0.7363, 0.8407], ["Y", 0.175, 0.7857, 0.813], ["O", 0.3193, 0.8119, 0.7739], ["O", 0.1679, 0.3234, 0.9627], ["N", 0.1671, 0.1652, 0.9013], ["O", 0.8334, 0.1627, 0.661], ["Y", 0.543, 0.1459, 0.7061], ["Ti", 0.4907, 0.1814, 0.9371], ["N", 0.8525, 0.1736, 0.9585], ["O", 0.7017, 0.3536, 0.7279], ["O", 0.3481, 0.6718, 0.6618], ["O", 0.6659, 0.982, 0.7086], ["O", 0.0449, 0.8277, 0.9087], ["O", 0.3621, 0.1788, 0.726], ["O", 0.0479, 0.6534, 0.7663], ["O", 0.8414, 0.3615, 0.791], ["O", 0.8847, 0.6058, 0.7186], ["O", 0.2176, 0.3325, 0.7181], ["Ti", 0.7961, 0.4739, 0.8148], ["O", 0.4973, 0.5234, 0.9617], ["Y", 0.9139, 0.7663, 0.7587], ["Ti", 0.0197, 0.663, 0.6854], ["Ti", 0.4742, 0.8359, 0.6903], ["O", 0.1085, 0.8724, 0.7253], ["O", 0.3364, 0.6645, 0.962], ["O", 0.9443, 0.0731, 0.7169], ["O", 0.7179, 0.7584, 0.7332], ["Ti", 0.8625, 0.3448, 0.9374], ["Ti", 0.998, 0.837, 0.9481], ["O", 0.1161, 0.3614, 0.858], ["O", 0.6308, 0.3516, 0.8383], ["O", 0.1772, 0.3629, 0.6613]]}, "structure_after_r2scan": {"lattice_angstrom": [[9.228, 5.328, 0.0], [-9.228, 5.328, 0.0], [0.0, 0.0, 43.851]], "sites_fractional": [["Si", 0.9975, 0.4984, 0.6242], ["Si", 0.1649, 0.8325, 0.6255], ["Si", 0.9982, 0.998, 0.6234], ["Si", 0.1676, 0.3356, 0.6246], ["Si", 0.3355, 0.6653, 0.6243], ["Si", 0.3325, 0.1631, 0.6261], ["Si", 0.4959, 0.4957, 0.6268], ["Si", 0.6659, 0.8309, 0.6237], ["Si", 0.5009, 0.9965, 0.6254], ["Si", 0.6622, 0.3297, 0.6275], ["Si", 0.8343, 0.6636, 0.6265], ["Si", 0.8332, 0.1674, 0.6234], ["C", 0.1673, 0.6664, 0.6114], ["C", 0.3336, 0.997, 0.6114], ["C", 0.1662, 0.1662, 0.6113], ["C", 0.3339, 0.4996, 0.6101], ["C", 0.5002, 0.8316, 0.6101], ["C", 0.4981, 0.3309, 0.6117], ["C", 0.6663, 0.6634, 0.6121], ["C", 0.8322, 0.9991, 0.6099], ["C", 0.6652, 0.1659, 0.6114], ["C", 0.8296, 0.4963, 0.6112], ["C", 0.9987, 0.8312, 0.6107], ["C", 0.9998, 0.3331, 0.6105], ["Si", 0.167, 0.6669, 0.5678], ["Si", 0.3334, 0.9993, 0.568], ["Si", 0.167, 0.1669, 0.5678], ["Si", 0.3338, 0.4999, 0.5674], ["Si", 0.4998, 0.8329, 0.5673], ["Si", 0.4998, 0.3331, 0.5683], ["Si", 0.6664, 0.6654, 0.5682], ["Si", 0.833, 0.9997, 0.567], ["Si", 0.666, 0.1669, 0.5679], ["Si", 0.8318, 0.499, 0.568], ["Si", 0.9996, 0.8325, 0.5676], ["Si", 0.9999, 0.3334, 0.5674], ["C", 0.1667, 0.5, 0.5533], ["C", 0.3333, 0.8333, 0.5533], ["C", 0.1667, 1.0, 0.5533], ["C", 0.3333, 0.3333, 0.5533], ["C", 0.5, 0.6667, 0.5533], ["C", 0.5, 0.1667, 0.5533], ["C", 0.6667, 0.5, 0.5533], ["C", 0.8333, 0.8333, 0.5533], ["C", 0.6667, 1.0, 0.5533], ["C", 0.8333, 0.3333, 0.5533], ["C", 0.0, 0.6667, 0.5533], ["C", 0.0, 0.1667, 0.5533], ["Si", 0.1667, 0.5, 0.5101], ["Si", 0.3333, 0.8333, 0.5101], ["Si", 0.1667, 1.0, 0.5101], ["Si", 0.3333, 0.3333, 0.5101], ["Si", 0.5, 0.6667, 0.5101], ["Si", 0.5, 0.1667, 0.5101], ["Si", 0.6667, 0.5, 0.5101], ["Si", 0.8333, 0.8333, 0.5101], ["Si", 0.6667, 1.0, 0.5101], ["Si", 0.8333, 0.3333, 0.5101], ["Si", 0.0, 0.6667, 0.5101], ["Si", 0.0, 0.1667, 0.5101], ["C", 0.1667, 0.6667, 0.4957], ["C", 0.3333, 0.0, 0.4957], ["C", 0.1667, 0.1667, 0.4957], ["C", 0.3333, 0.5, 0.4957], ["C", 0.5, 0.8333, 0.4957], ["C", 0.5, 0.3333, 0.4957], ["C", 0.6667, 0.6667, 0.4957], ["C", 0.8333, 0.0, 0.4957], ["C", 0.6667, 0.1667, 0.4957], ["C", 0.8333, 0.5, 0.4957], ["C", 0.0, 0.8333, 0.4957], ["C", 0.0, 0.3333, 0.4957], ["Si", 0.1667, 0.6667, 0.4527], ["Si", 0.3333, 0.0, 0.4527], ["Si", 0.1667, 0.1667, 0.4527], ["Si", 0.3333, 0.5, 0.4527], ["Si", 0.5, 0.8333, 0.4527], ["Si", 0.5, 0.3333, 0.4527], ["Si", 0.6667, 0.6667, 0.4527], ["Si", 0.8333, 0.0, 0.4527], ["Si", 0.6667, 0.1667, 0.4527], ["Si", 0.8333, 0.5, 0.4527], ["Si", 0.0, 0.8333, 0.4527], ["Si", 0.0, 0.3333, 0.4527], ["C", 1.0, 0.5, 0.4385], ["C", 0.1667, 0.8333, 0.4385], ["C", 0.0, 0.0, 0.4385], ["C", 0.1667, 0.3333, 0.4385], ["C", 0.3333, 0.6667, 0.4385], ["C", 0.3333, 0.1667, 0.4385], ["C", 0.5, 0.5, 0.4385], ["C", 0.6667, 0.8333, 0.4385], ["C", 0.5, 1.0, 0.4385], ["C", 0.6667, 0.3333, 0.4385], ["C", 0.8333, 0.6667, 0.4385], ["C", 0.8333, 0.1667, 0.4385], ["Si", 1.0, 0.5, 0.3953], ["Si", 0.1667, 0.8333, 0.3953], ["Si", 0.0, 0.0, 0.3953], ["Si", 0.1667, 0.3333, 0.3953], ["Si", 0.3333, 0.6667, 0.3953], ["Si", 0.3333, 0.1667, 0.3953], ["Si", 0.5, 0.5, 0.3953], ["Si", 0.6667, 0.8333, 0.3953], ["Si", 0.5, 1.0, 0.3953], ["Si", 0.6667, 0.3333, 0.3953], ["Si", 0.8333, 0.6667, 0.3953], ["Si", 0.8333, 0.1667, 0.3953], ["C", 0.1667, 0.6667, 0.3809], ["C", 0.3333, 0.0, 0.3809], ["C", 0.1667, 0.1667, 0.3809], ["C", 0.3333, 0.5, 0.3809], ["C", 0.5, 0.8333, 0.3809], ["C", 0.5, 0.3333, 0.3809], ["C", 0.6667, 0.6667, 0.3809], ["C", 0.8333, 0.0, 0.3809], ["C", 0.6667, 0.1667, 0.3809], ["C", 0.8333, 0.5, 0.3809], ["C", 0.0, 0.8333, 0.3809], ["C", 0.0, 0.3333, 0.3809], ["H", 0.1667, 0.6667, 0.3565], ["H", 0.3333, 0.0, 0.3565], ["H", 0.1667, 0.1667, 0.3565], ["H", 0.3333, 0.5, 0.3565], ["H", 0.5, 0.8333, 0.3565], ["H", 0.5, 0.3333, 0.3565], ["H", 0.6667, 0.6667, 0.3565], ["H", 0.8333, 0.0, 0.3565], ["H", 0.6667, 0.1667, 0.3565], ["H", 0.8333, 0.5, 0.3565], ["H", 0.0, 0.8333, 0.3565], ["H", 0.0, 0.3333, 0.3565], ["Si", 0.0, 0.5013, 0.9984], ["Si", 0.1659, 0.835, 0.002], ["Si", 0.0004, 0.0037, 0.0009], ["Si", 0.1681, 0.3347, 0.001], ["Si", 0.3328, 0.6652, 0.9996], ["Si", 0.3361, 0.1686, 0.0012], ["Si", 0.4999, 0.5034, 0.9991], ["Si", 0.6639, 0.8325, 0.9985], ["Si", 0.5009, 0.0019, 0.9994], ["Si", 0.6692, 0.3331, 0.9986], ["Si", 0.8316, 0.6677, 0.0006], ["Si", 0.8375, 0.1689, 0.9978], ["C", 0.1667, 0.6664, 0.014], ["C", 0.3356, 0.0019, 0.0148], ["C", 0.1684, 0.1679, 0.0145], ["C", 0.3334, 0.5002, 0.0145], ["C", 0.4989, 0.8341, 0.0136], ["C", 0.5035, 0.337, 0.0134], ["C", 0.6657, 0.6681, 0.014], ["C", 0.8322, 0.0007, 0.0132], ["C", 0.6695, 0.1675, 0.0133], ["C", 0.8331, 0.5007, 0.0134], ["C", 0.9982, 0.8358, 0.0152], ["C", 0.001, 0.3348, 0.0138], ["Si", 0.1665, 0.6659, 0.0571], ["Si", 0.3342, 0.0002, 0.0576], ["Si", 0.1669, 0.1666, 0.0576], ["Si", 0.3333, 0.5, 0.0574], ["Si", 0.4997, 0.8335, 0.0569], ["Si", 0.5013, 0.3345, 0.057], ["Si", 0.6662, 0.6669, 0.0571], ["Si", 0.8326, 1.0, 0.0569], ["Si", 0.6676, 0.1667, 0.0568], ["Si", 0.833, 0.4997, 0.0569], ["Si", 0.9992, 0.8339, 0.0578], ["Si", 0.9997, 0.3335, 0.057], ["C", 0.1667, 0.5, 0.0717], ["C", 0.3333, 0.8333, 0.0717], ["C", 0.1667, 1.0, 0.0717], ["C", 0.3333, 0.3333, 0.0717], ["C", 0.5, 0.6667, 0.0717], ["C", 0.5, 0.1667, 0.0717], ["C", 0.6667, 0.5, 0.0717], ["C", 0.8333, 0.8333, 0.0717], ["C", 0.6667, 1.0, 0.0717], ["C", 0.8333, 0.3333, 0.0717], ["C", 0.0, 0.6667, 0.0717], ["C", 0.0, 0.1667, 0.0717], ["Si", 0.1667, 0.5, 0.1148], ["Si", 0.3333, 0.8333, 0.1148], ["Si", 0.1667, 1.0, 0.1148], ["Si", 0.3333, 0.3333, 0.1148], ["Si", 0.5, 0.6667, 0.1148], ["Si", 0.5, 0.1667, 0.1148], ["Si", 0.6667, 0.5, 0.1148], ["Si", 0.8333, 0.8333, 0.1148], ["Si", 0.6667, 1.0, 0.1148], ["Si", 0.8333, 0.3333, 0.1148], ["Si", 0.0, 0.6667, 0.1148], ["Si", 0.0, 0.1667, 0.1148], ["C", 0.1667, 0.6667, 0.1292], ["C", 0.3333, 0.0, 0.1292], ["C", 0.1667, 0.1667, 0.1292], ["C", 0.3333, 0.5, 0.1292], ["C", 0.5, 0.8333, 0.1292], ["C", 0.5, 0.3333, 0.1292], ["C", 0.6667, 0.6667, 0.1292], ["C", 0.8333, 0.0, 0.1292], ["C", 0.6667, 0.1667, 0.1292], ["C", 0.8333, 0.5, 0.1292], ["C", 0.0, 0.8333, 0.1292], ["C", 0.0, 0.3333, 0.1292], ["Si", 0.1667, 0.6667, 0.1723], ["Si", 0.3333, 0.0, 0.1723], ["Si", 0.1667, 0.1667, 0.1723], ["Si", 0.3333, 0.5, 0.1723], ["Si", 0.5, 0.8333, 0.1723], ["Si", 0.5, 0.3333, 0.1723], ["Si", 0.6667, 0.6667, 0.1723], ["Si", 0.8333, 0.0, 0.1723], ["Si", 0.6667, 0.1667, 0.1723], ["Si", 0.8333, 0.5, 0.1723], ["Si", 0.0, 0.8333, 0.1723], ["Si", 0.0, 0.3333, 0.1723], ["C", 1.0, 0.5, 0.1865], ["C", 0.1667, 0.8333, 0.1865], ["C", 0.0, 0.0, 0.1865], ["C", 0.1667, 0.3333, 0.1865], ["C", 0.3333, 0.6667, 0.1865], ["C", 0.3333, 0.1667, 0.1865], ["C", 0.5, 0.5, 0.1865], ["C", 0.6667, 0.8333, 0.1865], ["C", 0.5, 1.0, 0.1865], ["C", 0.6667, 0.3333, 0.1865], ["C", 0.8333, 0.6667, 0.1865], ["C", 0.8333, 0.1667, 0.1865], ["Si", 1.0, 0.5, 0.2297], ["Si", 0.1667, 0.8333, 0.2297], ["Si", 0.0, 0.0, 0.2297], ["Si", 0.1667, 0.3333, 0.2297], ["Si", 0.3333, 0.6667, 0.2297], ["Si", 0.3333, 0.1667, 0.2297], ["Si", 0.5, 0.5, 0.2297], ["Si", 0.6667, 0.8333, 0.2297], ["Si", 0.5, 1.0, 0.2297], ["Si", 0.6667, 0.3333, 0.2297], ["Si", 0.8333, 0.6667, 0.2297], ["Si", 0.8333, 0.1667, 0.2297], ["C", 0.1667, 0.6667, 0.2441], ["C", 0.3333, 0.0, 0.2441], ["C", 0.1667, 0.1667, 0.2441], ["C", 0.3333, 0.5, 0.2441], ["C", 0.5, 0.8333, 0.2441], ["C", 0.5, 0.3333, 0.2441], ["C", 0.6667, 0.6667, 0.2441], ["C", 0.8333, 0.0, 0.2441], ["C", 0.6667, 0.1667, 0.2441], ["C", 0.8333, 0.5, 0.2441], ["C", 0.0, 0.8333, 0.2441], ["C", 0.0, 0.3333, 0.2441], ["H", 0.1667, 0.6667, 0.2685], ["H", 0.3333, 0.0, 0.2685], ["H", 0.1667, 0.1667, 0.2685], ["H", 0.3333, 0.5, 0.2685], ["H", 0.5, 0.8333, 0.2685], ["H", 0.5, 0.3333, 0.2685], ["H", 0.6667, 0.6667, 0.2685], ["H", 0.8333, 0.0, 0.2685], ["H", 0.6667, 0.1667, 0.2685], ["H", 0.8333, 0.5, 0.2685], ["H", 0.0, 0.8333, 0.2685], ["H", 0.0, 0.3333, 0.2685], ["O", 0.8749, 0.1279, 0.7672], ["Ti", 0.5146, 0.9596, 0.7848], ["N", 0.3307, 0.4789, 0.9026], ["O", 0.6701, 0.3154, 0.9606], ["O", 0.6083, 0.8421, 0.768], ["O", 0.6714, 0.8442, 0.6617], ["Ti", 0.8402, 0.1504, 0.8115], ["O", 0.1617, 0.6254, 0.7086], ["O", 0.0041, 0.011, 0.962], ["O", 0.2829, 0.5967, 0.8419], ["Ti", 0.3181, 0.3101, 0.881], ["O", 0.148, 0.8279, 0.6635], ["N", 0.4827, 0.4916, 0.6665], ["Ti", 0.8706, 0.4262, 0.7505], ["O", 0.8202, 0.4603, 0.8966], ["O", 0.4, 0.0041, 0.8133], ["O", 0.1557, 0.8353, 0.8588], ["O", 0.5141, 0.464, 0.7355], ["O", 0.9232, 0.9296, 0.7687], ["Ti", 0.0566, 0.2379, 0.7401], ["Y", 0.1638, 0.0288, 0.6953], ["O", 0.3965, 0.8848, 0.7139], ["Y", 0.6562, 0.9801, 0.927], ["Ti", 0.7813, 0.9462, 0.749], ["Ti", 0.5387, 0.6436, 0.7504], ["O", 0.9957, 0.5066, 0.6614], ["O", 0.0018, 0.3042, 0.9081], ["Ti", 0.9722, 0.1435, 0.8664], ["O", 0.4336, 0.4132, 0.8458], ["N", 0.1531, 0.8382, 0.9638], ["O", 0.3245, 0.1464, 0.6628], ["O", 0.1167, 0.6023, 0.8935], ["O", 0.8441, 0.6569, 0.664], ["Y", 0.254, 0.7637, 0.9291], ["O", 0.4544, 0.2741, 0.7854], ["O", 0.3879, 0.162, 0.8671], ["O", 0.165, 0.1968, 0.7694], ["O", 0.8449, 0.7101, 0.8645], ["Ti", 0.8299, 0.0125, 0.6807], ["O", 0.8166, 0.9793, 0.8904], ["O", 0.5061, 0.3227, 0.91], ["O", 0.8824, 0.2379, 0.8498], ["O", 0.3532, 0.1739, 0.9638], ["O", 0.9917, 0.3643, 0.7362], ["Ti", 0.3654, 0.2871, 0.7518], ["Ti", 0.4365, 0.5707, 0.8291], ["O", 0.2319, 0.1292, 0.8231], ["Ti", 0.4739, 0.6295, 0.9319], ["O", 0.6388, 0.6827, 0.9072], ["Ti", 0.2176, 0.7502, 0.74], ["Ti", 0.1884, 0.4851, 0.8794], ["O", 0.645, 0.1782, 0.9076], ["O", 0.4467, 0.5619, 0.7871], ["O", 0.6514, 0.8297, 0.9614], ["O", 0.6511, 0.3229, 0.665], ["Ti", 0.6411, 0.3174, 0.8843], ["O", 0.5656, 0.0801, 0.756], ["Ti", 0.7295, 0.7836, 0.8745], ["Ti", 0.2202, 0.0031, 0.8848], ["N", 0.9858, 0.489, 0.9592], ["Ti", 0.9854, 0.6667, 0.8756], ["O", 0.509, 0.9839, 0.6628], ["Ti", 0.069, 0.03, 0.8006], ["Ti", 0.0298, 0.1952, 0.9378], ["O", 0.7854, 0.5221, 0.7825], ["Ti", 0.3306, 0.4825, 0.6864], ["Y", 0.6734, 0.4979, 0.697], ["O", 0.9726, 0.5722, 0.8365], ["O", 0.3415, 0.0037, 0.9145], ["O", 0.8399, 0.6838, 0.9633], ["N", 0.9434, 0.0532, 0.8286], ["O", 0.6588, 0.0226, 0.8153], ["O", 0.4398, 0.6573, 0.7162], ["O", 0.4604, 0.7867, 0.913], ["O", 0.5031, 0.0134, 0.9613], ["O", 0.9842, 0.9934, 0.6613], ["Ti", 0.4205, 0.18, 0.8226], ["O", 0.0778, 0.8622, 0.7985], ["O", 0.598, 0.7273, 0.8434], ["Y", 0.1893, 0.7485, 0.8149], ["O", 0.3379, 0.7898, 0.775], ["O", 0.163, 0.3198, 0.9632], ["N", 0.1432, 0.1248, 0.8962], ["O", 0.8372, 0.1617, 0.6615], ["Y", 0.5472, 0.1306, 0.7069], ["Ti", 0.4818, 0.1712, 0.9382], ["N", 0.8553, 0.1743, 0.9572], ["O", 0.7087, 0.3322, 0.7285], ["O", 0.3551, 0.6682, 0.6622], ["O", 0.6832, 0.9678, 0.7104], ["O", 0.0474, 0.8091, 0.9085], ["O", 0.3631, 0.1565, 0.7254], ["O", 0.0653, 0.6276, 0.7668], ["O", 0.8564, 0.3328, 0.792], ["O", 0.8926, 0.5829, 0.7193], ["O", 0.2366, 0.3365, 0.7202], ["Ti", 0.8078, 0.4398, 0.8161], ["O", 0.494, 0.5179, 0.9621], ["Y", 0.9266, 0.7358, 0.76], ["Ti", 0.0286, 0.6515, 0.6869], ["Ti", 0.4892, 0.8236, 0.6901], ["O", 0.1198, 0.8441, 0.7262], ["O", 0.3329, 0.6574, 0.9622], ["O", 0.9635, 0.0694, 0.7151], ["O", 0.7279, 0.7339, 0.735], ["Ti", 0.866, 0.3581, 0.9342], ["Ti", 0.0002, 0.8364, 0.9469], ["O", 0.1612, 0.3181, 0.8596], ["O", 0.6429, 0.3208, 0.8397], ["O", 0.1775, 0.3576, 0.6616]]}, "definitions": "The barrier for holes is the channel's valence edge less the insulator's, and that for electrons is the insulator's conduction edge less the channel's. By our own rule, the glass's valence edge passes over one filled level for every 20 anions, which in oxides usually puts it 0.2 to 0.7 eV under the highest, and with nitrogen can put it further. Its conduction edge passes over up to as many empty levels that are spread over fewer than ten atoms.", "run_times": ["r²SCAN and HSE06 on the channel's crystal (8 atoms): 8 s on 16 vCPUs (Intel Xeon).", "melt, quench and vibrations of the glass with PET-MAD, 6 runs (104 atoms): 1,960 to 2,512 s each on 4 vCPUs (AMD EPYC).", "r²SCAN relaxation of the glass in the DFT code, 6 runs (104 atoms): 264 to 847 s each on 16 vCPUs (Intel Xeon).", "levels of the glass in the DFT code, once with HSE06 and twice with dielectric-dependent PBE0, 6 runs (104 atoms): 392 to 1,032 s each on 16 vCPUs (Intel Xeon).", "melt and quench of the insulator on the channel with PET-MAD, 10 runs (278 atoms): 1,164 to 3,029 s each on 16 vCPUs (AMD EPYC).", "r²SCAN relaxation of the stack in the DFT code, 10 runs (374 atoms): 220 to 716 s each on 16 vCPUs (Intel Xeon)."]}